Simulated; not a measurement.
{"formula": "Hf2Ni3P3", "space_group": "Pnma", "property": "plasma frequency and Fermi velocity", "method": {"name": "r²SCAN", "program": "The DFT code and BoltzTraP2 26.3.1", "known_error": "In our tests on 28 metals, its plasma frequencies missed the measured ones by 13% in the median and were mostly too high, most of all in the magnets Fe and FeSn, at 1.7 and 2.6 times the measured."}, "notes": ["BoltzTraP2 interpolated the bands from 600 irreducible k-points. The sums over the Fermi surface are at 300 K, without spin–orbit coupling. The plasma frequency is Drude's, unscreened. All electrons are taken to have one mean free path λ, which isn't calculated. Correlations that make electrons heavier are left out."], "values": {"plasma_frequency_eV": 2.4, "rms_fermi_velocity_1e5_m_per_s": 2.7, "resistivity_times_mean_free_path_1e-16_ohm_m2": 24.7, "lowest_plasma_frequency_eV": 2.15, "highest_plasma_frequency_eV": 2.7, "resistivity_times_mean_free_path_along_best_axis_1e-16_ohm_m2": 19.8, "resistivity_times_mean_free_path_along_worst_axis_1e-16_ohm_m2": 29.6}, "structure": {"cell": {"a": 12.212, "b": 3.591, "c": 9.953}, "sites": [["Hf", "4c", 0.0042, 0.25, 0.1644], ["Hf", "4c", 0.2901, 0.25, 0.0737], ["Ni", "4c", 0.018, 0.25, 0.5958], ["Ni", "4c", 0.283, 0.25, 0.3659], ["Ni", "4c", 0.3349, 0.25, 0.7755], ["P", "4c", 0.1015, 0.25, 0.3973], ["P", "4c", 0.1453, 0.25, 0.762], ["P", "4c", 0.3729, 0.25, 0.555]], "relaxed_in": "r²SCAN", "starting_structure": "a calculated one from the Materials Project"}, "ground_state": {"method": "r²SCAN", "program": "dft", "energy_above_hull_meV_per_atom": 0, "magnetic_order": "none"}, "notes_on_the_results": {"notes": ["The plasma frequency is 2.70 eV along b, 2.32 along c and 2.15 along a, with a root mean square of 2.40. On their own k-mesh, these sums have 0.41 states per eV and atom at the Fermi level.", "The resistivity times λ is 19.8 × 10⁻¹⁶ Ω m² along b, 26.8 along c and 29.6 along a, with a harmonic mean of 24.7."]}, "run_times": {"this_property": ["r²SCAN single point with band energies, 8 runs (32 atoms, 108 k-points): from 37 s (bands at 44 k-points) to 2.5 min (bands at 320 k-points) on 16 vCPUs (AMD EPYC), summing to 13 min.", "BoltzTraP2, band interpolation and Boltzmann transport, 4 runs (32 atoms, 10 bands): from 4 s (44 irreducible k-points) to 7 s (600 irreducible k-points) on 4 vCPUs (AMD EPYC), summing to 19 s.", "Together these used 3.6 vCPU-hours."]}}